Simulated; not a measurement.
{"formula": "As2S5", "space_group": "Fdd2", "property": "Seebeck coefficient against doping and temperature", "of": {"carriers": "holes"}, "method": {"name": "Boltzmann equation at a constant relaxation time, on HSE06's bands with spin–orbit coupling, as our own script fitted them to its levels and r²SCAN's", "program": "The DFT code and BoltzTraP2 26.3.1", "known_error": "In our only tests with gaps over 1 eV in r²SCAN, on three oxides and TiCoSb, whose gaps reach 2.2 eV, it fell short of all 14 measured coefficients, typically by a third. Our checks add no k-points between the lines that a note describes, so a value can occasionally be off by several times what they show, above all where many bands cross near an edge, as in a supercell."}, "notes": ["Each mass is that of one parabolic band with as many holes and the same conductivity or Seebeck coefficient.", "The values without an axis are for grains of all orientations side by side.", "While one sign of carrier conducts, the coefficient depends on how the relaxation time changes with energy, and not on its length. The second set of values has scattering in proportion to the density of states, which in doped crystals missed measurements by more, nearly always falling short, and sometimes had the wrong sign.", "The highest power factor is sought among the dopings of 10¹⁷ to 10²¹ per cm³ that give the coefficient the carriers' own sign, and leave the Fermi level within 0.5 eV of the gap.", "Doping only moves the Fermi level in the static crystal's bands, which is crude at 10²¹ per cm³. Phonon drag and polarons are left out, and whether the crystal can be so doped or so heated isn't calculated.", "The remaining notes are on the crystal's structure and ground state.", "The gap in r²SCAN+rVV10 is typically 20 to 30% too narrow, by our tests."], "values": {"net_doping_per_cm3": [1e+18, 1e+19, 1e+20, 1e+21], "seebeck_coefficient_microvolt_per_K": {"300 K": [622, 424, 231, 79], "600 K": [711, 513, 316, 134], "900 K": [753, 555, 357, 163]}, "seebeck_coefficient_with_scattering_by_density_of_states_microvolt_per_K": {"300 K": [573, 375, 180, 23], "600 K": [657, 459, 262, 85], "900 K": [710, 512, 315, 128]}, "seebeck_coefficient_by_axis_microvolt_per_K": {"a": {"300 K": [607, 409, 213, 50], "600 K": [682, 484, 287, 101], "900 K": [725, 527, 329, 136]}, "b": {"300 K": [667, 470, 284, 119], "600 K": [751, 553, 355, 157], "900 K": [776, 578, 379, 178]}, "c": {"300 K": [631, 433, 240, 90], "600 K": [726, 527, 331, 149], "900 K": [766, 568, 370, 176]}}, "conductivity_over_relaxation_time_1e18_per_ohm_m_s": {"300 K": [0.02, 0.2, 1.9, 13], "600 K": [0.014, 0.14, 1.3, 11], "900 K": [0.01, 0.1, 0.99, 8.4]}, "conductivity_over_relaxation_time_by_axis_1e18_per_ohm_m_s": {"a": {"300 K": [0.031, 0.31, 2.9, 15], "600 K": [0.017, 0.17, 1.6, 11], "900 K": [0.011, 0.11, 1.1, 8.2]}, "b": {"300 K": [0.0057, 0.057, 0.57, 6.7], "600 K": [0.0057, 0.057, 0.56, 5.5], "900 K": [0.0048, 0.048, 0.48, 4.5]}, "c": {"300 K": [0.025, 0.25, 2.4, 18], "600 K": [0.018, 0.18, 1.8, 15], "900 K": [0.014, 0.14, 1.4, 13]}}, "fermi_level_below_the_valence_band_top_eV": {"300 K": [-0.13, -0.07, 0.0, 0.09], "600 K": [-0.32, -0.2, -0.08, 0.06], "900 K": [-0.54, -0.36, -0.18, 0.02]}, "conductivity_mass_in_electron_masses": {"300 K": [1.4, 1.4, 1.4, 2.1], "600 K": [2.1, 2.1, 2.1, 2.7], "900 K": [2.8, 2.8, 2.9, 3.3]}, "seebeck_mass_in_electron_masses": {"300 K": [2.7, 2.7, 2.7, 2.8], "600 K": [2.7, 2.7, 2.7, 2.6], "900 K": [2.5, 2.5, 2.5, 2.3]}, "highest_power_factor_over_relaxation_time_1e10_W_per_m_K2_s": {"300 K": 12, "600 K": 20, "900 K": 23}, "doping_at_that_power_factor_per_cm3": {"300 K": 2e+20, "600 K": 6e+20, "900 K": 7e+20}, "seebeck_coefficient_at_that_power_factor_microvolt_per_K": {"300 K": 163, "600 K": 176, "900 K": 188}, "gap_of_these_bands_eV": 2.98}, "structure": {"cell": {"a": 10.82, "b": 22.8, "c": 6.249}, "sites": [["As", "16b", 0.0808, 0.0623, 0], ["S", "8a", 0, 0, 0.2463], ["S", "16b", 0.0248, 0.1501, 0.1467], ["S", "16b", 0.0815, 0.4423, 0.2496]], "relaxed_in": "r²SCAN+rVV10", "starting_structure": "a calculated one from the Open Quantum Materials Database"}, "ground_state": {"method": "r²SCAN+rVV10", "program": "dft", "energy_above_hull_meV_per_atom": 65, "magnetic_order": "none"}, "notes_on_the_results": {"notes": ["The bands are r²SCAN's, corrected by a fit to HSE06's own levels at 36 k-points. Near the edges the fit misses a point that is left out of it by about 3 meV, on average.", "The bands have a gap of 2.98 eV, against a gap of 2.31 eV in r²SCAN with spin–orbit coupling.", "Within 0.3 eV of their top, the valence bands have maxima at the zone-boundary point k = (0.5, 0.5, 0.5) (4 valleys, in one spin–orbit branch), at the zone-boundary point k = (0.5, 0.5, 0.5) (2 valleys, in one spin–orbit branch), at a point near k = (0, 0, 0.56) (2 valleys, 0.05 eV lower) and at Γ (one valley, 0.09 eV lower). Here k is in the reciprocal axes of the conventional cell. Valleys with a barrier of under 15 meV between them count as one. Where the coupling parts the spins, a valley that is named for a point may lie beside it. Where two bands cross, the interpolation can make the crossing look like a valley.", "The sums count the calculated bands' states within 1.2 eV of the band edges, with BoltzTraP2's limit on the Fermi function's argument (fd._FD_XMAX) set to 60. For the second set, our script finds the mean squared velocity at each energy in bins of 0.005 meV, on up to eight randomly shifted k-meshes.", "BoltzTraP2 interpolated the bands from 1,004 k-points that symmetry leaves distinct, and misses further points near the edges by about 2 meV. The crystal's lattice planes lie up to 11.4 Å apart, so each k-point near a band edge was put on a line of 16 across the zone, at right angles to those planes. As a check, the sums were repeated with lines of half as many, and with a Fourier series that is smoother from one line to the next, each time with other random shifts. That changes the given tables of Seebeck coefficients and conductivities by 1% or less, with a coefficient's size taken as at least 86 μV/K and at most 500."]}, "run_times": {"this_property": ["r²SCAN single point, 2 runs (14 atoms): 14 s (24 k-points) and 19 s (96 k-points) on 4 vCPUs (Intel Xeon 6975P-C).", "r²SCAN single point with band energies, 2 runs (14 atoms, 24 k-points): 25 s (bands at 46 k-points) and 27 s (bands at 57 k-points) on 4 vCPUs.", "r²SCAN+SOC single point with band energies, 14 runs (14 atoms, 24 k-points): from 16 s (bands at 2 k-points) to 2.8 min (bands at 109 k-points) on 16 vCPUs, summing to 19 min.", "Gaussian-process model of a hybrid's correction to the bands, 3 runs: 2 to 4 s each on 4 vCPUs (AMD EPYC), summing to 9 s.", "HSE06+SOC single point with band energies, 2 runs (14 atoms, 15 k-points, light settings): 6.9 min (bands at 12 k-points) and 7.7 min (bands at 18 k-points) on 16 vCPUs (AMD EPYC).", "BoltzTraP2, band interpolation and Boltzmann transport, 3 runs (14 atoms, 32 bands): from 28 s to 38 s (both of those: 1,004 irreducible k-points) on 4 vCPUs (AMD EPYC), summing to 1.7 min.", "BoltzTraP2, band interpolation and search for valleys (14 atoms, 32 bands, 242 irreducible k-points): 4 s on 4 vCPUs (AMD EPYC).", "Together these used 9.1 vCPU-hours."]}}